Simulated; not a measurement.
{"material": "amorphous Si₀.₉Al₀.₁O₁.₉₅ on SiGe₃", "family": "amorphous insulators on silicon, germanium and other cubic channels", "design": {"channel": "SiGe3", "host": "Si", "guest": "Al", "share": 0.1, "nitrogen": 0}, "what": "one cell of amorphous Si₀.₉Al₀.₁O₁.₉₅", "formula": "Al4O78Si36", "method": "Quenched from the melt with the learned potential PET-MAD, which also gave the vibrations, and relaxed with its cell in r²SCAN (our DFT code). The gap with vibrations is from one snapshot, so its difference from the gap at rest is noisy. A gap is at Γ. It passes over one filled level for every 20 anions, and up to as many empty ones that are spread over fewer than ten atoms. The optical permittivity is from r²SCAN in VASP.", "check_against_measurements": {"summary": "This method failed its check, against internal photoemission from one group on 12 channels and photoemission from seven groups on silicon. Between channels, a change in the insulator's conduction edge over the channel's valence edge was 0.68 eV off (root mean square), where 0.5 was allowed and predicting no change gives 0.70. A change of insulator was 0.69 eV off for electrons, against 0.64, and 0.87 for holes, against 0.92. Without silica, both were about twice as far off as predicting no change. Against internal photoemission, the conduction edges of insulators other than silica lay 0.5 eV too low on silicon, on average, and 0.5 eV too high on germanium. Barriers for holes were 0.7 eV too high on average, and Al₂O₃'s and HfO₂'s on silicon 0.9 to 2.3 eV too high. Nine of the alloy channels weren't compared, SiGe among them. The channel's gap, which the barrier for electrons subtracts, is unchecked, as are the density, the permittivity and the bonds.", "properties": {}}, "caveats": ["By our own rule, a cell is partly crystallised if its cations' strongest Bragg peak is over half a perfect crystal's. Glassy ones have 0.15 to 0.4 of it, and some lie between.", "The hybrid's gaps of these glasses can miss those of real films by about 2 eV either way. Silica's is 9.9 eV against a measured 8.9 (Afanas'ev and Stesmans, 2000)."], "quench_ps": 13.8, "partly_crystallised": false, "density_g_cm3": 2.298, "optical_permittivity_zz": 2.185, "gap_ev": {"r2scan": 6.006, "hse06": 7.135, "dielectric_dependent_pbe0": 10.07, "dielectric_dependent_pbe0_with_vibrations": 9.767}, "cations": {"Al": {"anions_around": 4.0, "median_bond_angstrom": 1.748}, "Si": {"anions_around": 4.0, "median_bond_angstrom": 1.62}}, "largest_force_left_ev_angstrom": 0.052, "structure_from_learned_potential": {"lattice_angstrom": [[11.957, 0.0, 0.0], [0.0, 11.957, 0.0], [0.0, 0.0, 11.957]], "sites_fractional": [["O", 0.1273, 0.0274, 0.2136], ["O", 0.1054, 0.4128, 0.6279], ["O", 0.6567, 0.8107, 0.387], ["O", 0.3169, 0.4472, 0.9001], ["Si", 0.3641, 0.0036, 0.702], ["Si", 0.7379, 0.2265, 0.3594], ["Si", 0.7366, 0.7896, 0.4953], ["Si", 0.9444, 0.6488, 0.4032], ["O", 0.2039, 0.5924, 0.0269], ["O", 0.0954, 0.9335, 0.6007], ["O", 0.2612, 0.0595, 0.3874], ["Si", 0.6064, 0.0659, 0.7596], ["O", 0.4449, 0.1792, 0.424], ["O", 0.9747, 0.6819, 0.8837], ["Si", 0.9781, 0.4477, 0.6578], ["Si", 0.0373, 0.0518, 0.5674], ["Si", 0.5255, 0.7108, 0.5992], ["O", 0.9721, 0.5785, 0.6923], ["O", 0.2053, 0.6863, 0.3343], ["Si", 0.0106, 0.2919, 0.0384], ["O", 0.7423, 0.0362, 0.076], ["Si", 0.8484, 0.378, 0.8634], ["O", 0.4983, 0.9938, 0.7224], ["Si", 0.4098, 0.3931, 0.9922], ["O", 0.3504, 0.1231, 0.1962], ["O", 0.4179, 0.5167, 0.0531], ["Si", 0.1049, 0.51, 0.071], ["O", 0.5214, 0.3611, 0.9283], ["O", 0.6122, 0.7531, 0.1184], ["O", 0.2139, 0.2856, 0.2468], ["O", 0.4502, 0.4007, 0.4754], ["O", 0.1251, 0.8819, 0.3687], ["O", 0.0502, 0.0736, 0.4323], ["Si", 0.1003, 0.3575, 0.2534], ["O", 0.4759, 0.5876, 0.5804], ["O", 0.0362, 0.952, 0.0271], ["O", 0.1082, 0.7596, 0.7344], ["O", 0.4302, 0.3261, 0.2671], ["O", 0.7243, 0.3321, 0.8395], ["Si", 0.3373, 0.2554, 0.1963], ["Si", 0.0554, 0.6434, 0.7792], ["Si", 0.4873, 0.3039, 0.3886], ["O", 0.1516, 0.5525, 0.8073], ["Si", 0.7628, 0.9839, 0.9541], ["O", 0.4723, 0.7965, 0.5074], ["O", 0.3812, 0.7432, 0.0822], ["O", 0.7611, 0.8512, 0.9738], ["O", 0.0475, 0.3704, 0.3774], ["Si", 0.4884, 0.7768, 0.1624], ["O", 0.7589, 0.195, 0.2287], ["Si", 0.3247, 0.5746, 0.9699], ["Si", 0.6208, 0.2728, 0.903], ["Si", 0.6879, 0.7435, 0.0047], ["O", 0.1072, 0.1495, 0.6359], ["O", 0.8946, 0.3149, 0.9739], ["O", 0.101, 0.3901, 0.0024], ["O", 0.6618, 0.2275, 0.023], ["O", 0.6612, 0.718, 0.5842], ["Si", 0.1918, 0.6466, 0.4642], ["Al", 0.4598, 0.037, 0.2337], ["O", 0.2193, 0.7485, 0.5488], ["Si", 0.3833, 0.4913, 0.552], ["O", 0.9054, 0.4241, 0.5481], ["Si", 0.5219, 0.8337, 0.3874], ["O", 0.9882, 0.7227, 0.2978], ["O", 0.8368, 0.3137, 0.3812], ["O", 0.6914, 0.0843, 0.6556], ["O", 0.8497, 0.7207, 0.468], ["O", 0.2783, 0.5455, 0.4819], ["Si", 0.0078, 0.0518, 0.9398], ["O", 0.2012, 0.2859, 0.7646], ["O", 0.4863, 0.9561, 0.3509], ["O", 0.0454, 0.1674, 0.0029], ["Si", 0.475, 0.7476, 0.8536], ["Si", 0.3677, 0.8729, 0.0298], ["O", 0.9817, 0.5642, 0.062], ["O", 0.5696, 0.184, 0.8152], ["Al", 0.1777, 0.1405, 0.7773], ["O", 0.3513, 0.3001, 0.0671], ["O", 0.3086, 0.0843, 0.7923], ["O", 0.4933, 0.7547, 0.7225], ["O", 0.3318, 0.4401, 0.6642], ["O", 0.0819, 0.0494, 0.8308], ["Si", 0.8969, 0.606, 0.965], ["Si", 0.1133, 0.7737, 0.2886], ["Si", 0.1375, 0.9368, 0.1123], ["Al", 0.2318, 0.4341, 0.7707], ["Si", 0.682, 0.1446, 0.1296], ["Si", 0.1782, 0.8341, 0.6457], ["O", 0.7497, 0.1196, 0.4445], ["O", 0.9299, 0.3649, 0.7559], ["O", 0.5942, 0.7146, 0.9099], ["O", 0.4567, 0.9157, 0.1315], ["Si", 0.7772, 0.0473, 0.5569], ["O", 0.8433, 0.5087, 0.8896], ["O", 0.1362, 0.8107, 0.1614], ["Si", 0.9212, 0.4093, 0.4153], ["O", 0.8779, 0.0363, 0.9069], ["O", 0.3513, 0.0578, 0.5797], ["O", 0.7859, 0.6544, 0.0251], ["O", 0.6215, 0.2935, 0.3796], ["O", 0.0569, 0.6207, 0.4774], ["Al", 0.1716, 0.285, 0.6133], ["O", 0.0046, 0.3004, 0.1736], ["O", 0.7666, 0.9129, 0.5413], ["O", 0.4271, 0.8654, 0.9092], ["O", 0.127, 0.4812, 0.2014], ["Si", 0.1409, 0.0147, 0.3494], ["O", 0.2915, 0.8869, 0.6991], ["O", 0.8937, 0.5308, 0.3602], ["Si", 0.327, 0.1382, 0.4765], ["O", 0.2544, 0.941, 0.0394], ["O", 0.5694, 0.1126, 0.1884], ["O", 0.2593, 0.2499, 0.507], ["O", 0.9065, 0.0663, 0.5962], ["O", 0.4727, 0.7481, 0.2904], ["O", 0.3746, 0.6585, 0.878], ["O", 0.6678, 0.0013, 0.8608]]}, "structure_after_r2scan": {"lattice_angstrom": [[11.781, -0.03, 0.129], [-0.03, 12.019, -0.165], [0.129, -0.165, 12.082]], "sites_fractional": [["O", 0.125, 0.0234, 0.2201], ["O", 0.1022, 0.4072, 0.6177], ["O", 0.6589, 0.8108, 0.387], ["O", 0.3197, 0.4454, 0.9001], ["Si", 0.3659, 0.0062, 0.6975], ["Si", 0.7393, 0.2218, 0.3545], ["Si", 0.7376, 0.7949, 0.4943], ["Si", 0.9432, 0.6475, 0.4025], ["O", 0.2041, 0.5936, 0.0274], ["O", 0.0866, 0.9313, 0.6045], ["O", 0.2638, 0.0459, 0.3904], ["Si", 0.6089, 0.0609, 0.7594], ["O", 0.4426, 0.1759, 0.4099], ["O", 0.979, 0.6771, 0.8862], ["Si", 0.976, 0.4443, 0.6552], ["Si", 0.035, 0.0508, 0.5716], ["Si", 0.5241, 0.7154, 0.5971], ["O", 0.9732, 0.5744, 0.6935], ["O", 0.2085, 0.6881, 0.3318], ["Si", 0.0115, 0.2942, 0.042], ["O", 0.7145, 0.0295, 0.0661], ["Si", 0.8523, 0.3724, 0.8638], ["O", 0.4993, 0.9885, 0.7235], ["Si", 0.4076, 0.3905, 0.9938], ["O", 0.3433, 0.1227, 0.1972], ["O", 0.4163, 0.5143, 0.0551], ["Si", 0.1051, 0.5118, 0.0745], ["O", 0.5221, 0.3565, 0.9315], ["O", 0.6147, 0.7619, 0.115], ["O", 0.2063, 0.2871, 0.2437], ["O", 0.4493, 0.399, 0.4694], ["O", 0.1152, 0.8777, 0.3692], ["O", 0.051, 0.0715, 0.4387], ["Si", 0.0957, 0.3645, 0.2532], ["O", 0.4785, 0.5915, 0.5703], ["O", 0.0374, 0.9533, 0.0307], ["O", 0.1082, 0.7571, 0.7325], ["O", 0.4259, 0.3261, 0.2631], ["O", 0.7265, 0.3253, 0.8428], ["Si", 0.3315, 0.2543, 0.1936], ["Si", 0.0582, 0.6405, 0.7782], ["Si", 0.4852, 0.3022, 0.3801], ["O", 0.1567, 0.5523, 0.8032], ["Si", 0.7621, 0.981, 0.949], ["O", 0.4721, 0.8014, 0.5087], ["O", 0.3834, 0.7463, 0.0851], ["O", 0.7694, 0.8497, 0.9677], ["O", 0.0453, 0.3777, 0.378], ["Si", 0.4901, 0.7834, 0.1648], ["O", 0.7642, 0.1813, 0.2262], ["Si", 0.3274, 0.573, 0.972], ["Si", 0.6234, 0.2679, 0.9104], ["Si", 0.6913, 0.746, 0.0014], ["O", 0.1079, 0.1466, 0.6403], ["O", 0.9008, 0.307, 0.9678], ["O", 0.1034, 0.3912, 0.0057], ["O", 0.665, 0.2322, 0.0307], ["O", 0.6616, 0.7262, 0.5842], ["Si", 0.193, 0.6489, 0.4598], ["Al", 0.4553, 0.0438, 0.2437], ["O", 0.2179, 0.7525, 0.5442], ["Si", 0.3845, 0.4942, 0.5457], ["O", 0.897, 0.423, 0.55], ["Si", 0.5229, 0.8368, 0.3887], ["O", 0.9881, 0.7119, 0.2935], ["O", 0.8365, 0.3118, 0.3775], ["O", 0.6844, 0.0924, 0.6509], ["O", 0.853, 0.727, 0.4683], ["O", 0.2791, 0.5483, 0.4789], ["Si", 0.0119, 0.056, 0.9506], ["O", 0.2022, 0.2905, 0.7604], ["O", 0.4906, 0.9584, 0.3523], ["O", 0.0516, 0.1681, 0.0194], ["Si", 0.4778, 0.7469, 0.8541], ["Si", 0.3713, 0.8742, 0.0345], ["O", 0.9811, 0.566, 0.066], ["O", 0.5719, 0.1716, 0.8305], ["Al", 0.1785, 0.1457, 0.778], ["O", 0.3465, 0.2977, 0.0658], ["O", 0.3117, 0.092, 0.7859], ["O", 0.4887, 0.752, 0.7228], ["O", 0.3355, 0.445, 0.659], ["O", 0.0843, 0.0579, 0.8393], ["Si", 0.8997, 0.6035, 0.9678], ["Si", 0.1121, 0.7696, 0.2865], ["Si", 0.1365, 0.9349, 0.1161], ["Al", 0.2399, 0.4355, 0.7697], ["Si", 0.6765, 0.1436, 0.1299], ["Si", 0.1742, 0.8349, 0.6442], ["O", 0.75, 0.1208, 0.4424], ["O", 0.9308, 0.3616, 0.7526], ["O", 0.5989, 0.7155, 0.9063], ["O", 0.4566, 0.9203, 0.1371], ["Si", 0.7744, 0.0532, 0.5544], ["O", 0.8482, 0.5016, 0.8964], ["O", 0.1346, 0.8094, 0.1617], ["Si", 0.9156, 0.4106, 0.4179], ["O", 0.8794, 0.0447, 0.9217], ["O", 0.3647, 0.059, 0.5761], ["O", 0.7857, 0.655, 0.0242], ["O", 0.6213, 0.2901, 0.3706], ["O", 0.0565, 0.6207, 0.4737], ["Al", 0.1703, 0.2819, 0.6124], ["O", 0.9952, 0.3135, 0.1746], ["O", 0.7662, 0.9196, 0.5379], ["O", 0.4307, 0.8644, 0.9134], ["O", 0.1281, 0.4859, 0.2029], ["Si", 0.1388, 0.0085, 0.3529], ["O", 0.2874, 0.8933, 0.6945], ["O", 0.8847, 0.5301, 0.3668], ["Si", 0.3294, 0.1319, 0.4743], ["O", 0.2556, 0.9401, 0.0433], ["O", 0.562, 0.1244, 0.1951], ["O", 0.2586, 0.2417, 0.5062], ["O", 0.9027, 0.0738, 0.5988], ["O", 0.4736, 0.7523, 0.2904], ["O", 0.3793, 0.6554, 0.8824], ["O", 0.6821, 0.9896, 0.8433]]}, "run_times": ["r²SCAN and HSE06 on the channel's crystal in our DFT code (8 atoms): 227 s on 16 vCPUs (AMD EPYC).", "melt, quench and vibrations of the glass with PET-MAD, 6 runs (118 atoms): 2,426 to 2,746 s each on 4 vCPUs (AMD EPYC).", "r²SCAN relaxation of the glass in our DFT code, 6 runs (118 atoms): 82 to 181 s each on 16 vCPUs (AMD EPYC, Intel Xeon).", "levels of the glass in our DFT code, once with HSE06 and twice with dielectric-dependent PBE0, 6 runs (118 atoms): 219 to 574 s each on 16 vCPUs (AMD EPYC, Intel Xeon).", "melt and quench of the insulator on the channel with PET-MAD, 10 runs (234 atoms): 566 to 1,296 s each on 16 vCPUs (AMD EPYC, Intel Xeon).", "r²SCAN relaxation of the stack in our DFT code, 10 runs (234 atoms): 288 to 669 s each on 16 vCPUs (AMD EPYC, Intel Xeon)."]}